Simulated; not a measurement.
{"formula": "Mn3Ir", "space_group": "Pm-3m", "property": "core-level shift in X-ray photoemission", "of": {"line": "Ir 4f", "reference": "iridium, in space group 225"}, "method": {"name": "r²SCAN without spin–orbit coupling, with a core electron lifted to the Fermi level on one atom in a supercell of 32 atoms, and the valence electrons relaxed (ΔSCF). Our own script subtracts the reference crystal's result", "program": "VASP 6.6.1", "known_error": "Our only tests on magnets were ten lines of Fe, Co, Ni, NiO, Co₃Sn₂S₂, CuBi₂O₄ and VN (to which r²SCAN gives moments), of which divalent Cu's lay 1.5 eV below the measured one, and the others from 0.7 below to 0.4 above, while in ionic oxides without moments most lines were about 1 eV too high."}, "notes": ["A positive shift is a higher binding energy than the reference's. The initial-state part is from the level's depth in the ground state, and the screening part is positive where the hole is screened less well than in the reference. Satellites, vibrations and surfaces are left out.", "The level's depth is from the crystal's own cell, and the screening part from two runs of the supercell with the same settings, with the hole and without. There the hole's atom is a species of its own, and the others may have softer PAW files.", "The reference was calculated at its measured structure.", "The remaining notes are on the crystal's structure and ground state.", "r²SCAN can give a metal moments that are too large, or that the real one lacks, and can choose the wrong order.", "r²SCAN's large moments on Mn made several metals' volumes over 5% too large in our tests."], "caution": "The crystal's structure or ground state is in some doubt; see the notes after the results.", "structure": {"cell": {"a": 3.817}, "sites": [["Mn", "3c", 0, 0.5, 0.5], ["Ir", "1a", 0, 0, 0]], "relaxed_in": "r²SCAN", "starting_structure": "a calculated one from the Alexandria database"}, "values": {"binding_energy_from_the_fermi_level_eV": 60.02, "binding_energy_shift_eV": -0.78, "initial_state_part_eV": -0.98, "screening_part_eV": 0.2, "counted_from": "the Fermi level", "reference_counted_from": "the Fermi level"}, "ground_state": {"method": "r²SCAN", "program": "our DFT code", "energy_above_hull_meV_per_atom": 0, "magnetic_order": "ferrimagnetic"}, "notes_on_the_results": {"notes": ["The spins were started in the crystal's ferrimagnetic order. The reference, iridium, is calculated with no moments allowed, so any shift includes what the moments themselves do.", "The remaining notes are on the crystal's structure and ground state.", "A non-collinear magnetic order, of which none was calculated, is likely to be lower.", "In its magnetic order, a distortion strains the crystal by up to 2.2%, which is averaged out in the structure that is given."]}, "run_times": {"this_property": ["VASP, r²SCAN ground state with its core levels, 2 runs: 13 s (1 atom, 24×24×24 k-mesh) and 4.2 min (4 atoms, 3,718 k-points, spin-polarised) on 16 vCPUs (AMD EPYC).", "VASP, r²SCAN ΔSCF core-level binding energy from a ground state and a core-hole run, 2 runs: 4.0 min (27 atoms, 4×4×4 k-mesh) and 16 min (32 atoms, 75 k-points, spin-polarised) on 16 vCPUs.", "Together these used 6.6 vCPU-hours.", "Its runs, timed or not, include those on its reference."]}}